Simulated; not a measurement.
{"series": "2 H at the O vacancy of amorphous SiO₂ in a stack of amorphous SiO₂ on amorphous InGaZnO₄ (model 2), by its depth at interface 1, amorphous InGaZnO₄ under amorphous SiO₂", "what_changes": "its depth, and with it the local bonds and strain, which differ from site to site", "about": "These values are gathered from the members' own records, and the series may have further members that aren't given here. A pair of members is compared in the methods that have both. The methods disagree on it if two put it in opposite orders, each by more than any stated margin, and it's otherwise too close to tell if one is within that margin. Signs are counted likewise. A percentage is null where the mean size is within the margin. Agreement between methods doesn't show that they're right.", "quantities": [{"quantity": "the binding energy against the free atoms or radicals, in eV, with the Fermi level at mid-gap in amorphous InGaZnO₄", "methods_and_checks": ["Plane-wave PAW DFT, with waves that fade out about a cutoff of 510 eV and end at 561, the one k-point (¼, ¼, ¼) and 0.01 eV of Gaussian smearing. The meta-GGA r²SCAN and the screened hybrid HSE06 each relaxed all the atoms, at a fixed lattice. The learned potential PET-MAD proposed the forms. Each defect is in its lowest held charge, and a group such as OH is whole unless a note says otherwise. A layer's band edges are calculated apart, in the same functional on a k-mesh, and lined up by the potential at its inner atoms. They are the bulk material's, and lack a thin layer's confinement, though a monolayer's are those of the lone sheet. A crystal's have r²SCAN's shift from spin–orbit coupling, which nothing else has, and a glass's lie in the tails of its bands. Against 10 measured activation energies of H₂'s reaction with dangling bonds and of the H's loss, with zero-point terms, HSE06 was 0.35 eV off on average (16% of their size). That missed our marks, but beat predicting no change between like cases. The others' mean misses were: HISS 0.36 eV (17%), r²SCAN 0.39 eV (18%). At the Si and Ge of a channel, its barriers counted from H₂ in the gas were on average 0.33 eV too low (21%), and its energies to free an H atom 0.48 eV too high (18%). Some of the measured barriers count from H₂ dissolved in the oxide, which could move that first error by 0.1 eV (6%) either way. Those are all in Si, SiGe, SiC or SiO₂, and no other material's, passivant's or step's energy was checked. r²SCAN's anharmonic X–H stretches were on average 2.6% from 12 measured ones, some of them on free surfaces. That failed our check, as it did no better between like cases than predicting no change. Against 10 measured levels of dangling bonds at Si and SiC under SiO₂, HSE06 was 0.58 eV off on average (28% of the gap). That failed our check, as it did no better between like cases than predicting no change. On Si its +1/0 levels were on average 0.31 eV too low (28%), and its 0/−1 levels 0.13 eV too high (12%). On SiC those of a C adatom over a second-layer C, which may not be the measured centre, were 2.01 eV too high (62%). Against 46 measured levels of main-group defects in bulk crystals, placed in the middle of such stacks' channels, HSE06 gave a value for 43, and was 0.13 eV off on average (7% of the gap). That missed our marks, but beat predicting no change between like cases. Against 24 measured levels of transition metals placed likewise, HSE06 was 0.18 eV off on average (13% of the gap). That passed our check. Against 9 measured levels in insulators, which are less surely assigned, HSE06 gave a value for 7, and was 0.54 eV off on average (8% of the insulator's calculated gap), mostly too low. That missed our marks, but beat predicting no change between like cases. Against 36 measured valence offsets at insulators, HSE06 was 0.73 eV off on average (36% of their size), mostly too low. That missed our marks, but beat predicting no change between like cases. HSE06's isotropic hyperfine couplings were a median of 22% from 9 measured ones. That missed our marks, but beat predicting no change between like cases. For amorphous SiO₂ on amorphous InGaZnO₄ (model 2), the HSE06 barrier for holes from amorphous InGaZnO₄ into amorphous SiO₂, as a mean over its interfaces, is 0.48 eV (30%) under one laboratory's measurement."], "members": [{"member": "at a depth of -0.5 Å (O186, which was bonded to one In, one Si and one Zn)", "note": "At mid-gap HSE06 has the charge +2 when bare, and +4 with the passivant. Bare: In HSE06's charge +2, +1 and 0 the atoms that have moved or rebonded reach nearly or right across the cell, so that form may need its own periodic images. In HSE06's charge +4 the passivant has left the vacancy's neighbours, and bonds only to O120 and O233. That charge's energies and levels are those of the open vacancy with the passivant beside it. Bare: In HSE06 these atoms have left their sites in the clean stack, by up to 2.2 Å: in charge +2, Si157; in charge +1 and 0, Zn44 and Si157; in charge −1 and −2, Zn44 and O120. The energies and levels of such a charge include that rearrangement. Bare: In HSE06's charge +2, +1, 0, −1 and −2 the stack has rebonded well beyond the defect, and an atom over 5 Å away has moved by over 1 Å. Its energy and levels include that rearrangement. With the passivant: In HSE06 these atoms have left their sites in the clean stack, by up to 2.3 Å: in charge +4, In36 and Si157; in charge +2, In36, O120 and O233. The energies and levels of such a charge include that rearrangement. With the passivant: In charge 0 the atoms ended in different forms in HSE06 and r²SCAN, so part of their difference is one of structure. With the passivant: In HSE06's charge +4 the stack has rebonded well beyond the defect, and an atom over 5 Å away has moved by over 1 Å. Its energy and levels include that rearrangement. With the passivant: In HSE06 the far atoms' potential fits the model of charge +4 poorly, so its correction is less sure.", "HSE06": 6.75, "HISS": 6.86, "r²SCAN": 6.39}, {"member": "at a depth of 0.4 Å (O241, which was bonded to two In and one Si)", "note": "At mid-gap HSE06 has the charge +2 when bare, and +2 with the passivant. In HSE06's charge +4 the passivant has left the vacancy's neighbours, and bonds only to O76 and O126. That charge's energies and levels are those of the open vacancy with the passivant beside it. Bare: In HSE06 these atoms have left their sites in the clean stack, by up to 2.8 Å: in charge +2, +1 and 0, In28. The energies and levels of such a charge include that rearrangement. Bare: In HSE06's charge +2 the stack has rebonded well beyond the defect, and an atom over 5 Å away has moved by over 1 Å. Its energy and levels include that rearrangement. With the passivant: In r²SCAN charge +4 lies 2.83 eV lower, by its relaxation alone, once the defect has moved to a site nearby, which isn't counted here. With the passivant: In HSE06 these atoms have left their sites in the clean stack, by up to 2.8 Å: in charge +4, In28 and O90; in charge +2, In28. The energies and levels of such a charge include that rearrangement. With the passivant: In HSE06's charge +4 the stack has rebonded well beyond the defect, and an atom over 5 Å away has moved by over 1 Å. Its energy and levels include that rearrangement. With the passivant: In HSE06 the far atoms' potential fits the model of charge +4 poorly, so its correction is less sure.", "HSE06": 7.11, "HISS": 7.2, "r²SCAN": 7.18}, {"member": "at a depth of 1.7 Å (O204, which was bonded to two Si)", "note": "At mid-gap HSE06 has the charge +2 when bare, and +4 with the passivant. In HSE06's charge +4 the passivant has left the vacancy's neighbours, and bonds only to O233 and O76. That charge's energies and levels are those of the open vacancy with the passivant beside it. In HSE06's charge +3 the passivant has left the vacancy's neighbours, and bonds only to O134 and O233. That charge's energies and levels are those of the open vacancy with the passivant beside it. In HSE06's charge +2 the passivant has left the vacancy's neighbours, and bonds only to O134 and O233. That charge's energies and levels are those of the open vacancy with the passivant beside it. Bare: In r²SCAN charge +1 lies 0.48 eV lower, by its relaxation alone, once the defect has moved to a site nearby, which isn't counted here. Bare: In HSE06 charge +2 lies 0.30 eV lower, by its relaxation alone, once the defect has moved to a site nearby, which isn't counted here. Bare: In HSE06 these atoms have left their sites in the clean stack, by up to 2.2 Å: in charge +2, In36, O120 and O234; in charge +1, O234. The energies and levels of such a charge include that rearrangement. Bare: In charge +2 the atoms ended in different forms in HSE06 and r²SCAN, so part of their difference is one of structure. Bare: In HSE06's charge +2 and +1 the stack has rebonded well beyond the defect, and an atom over 5 Å away has moved by over 1 Å. Its energy and levels include that rearrangement. With the passivant: In HSE06 these atoms have left their sites in the clean stack, by up to 2.2 Å: in charge +4, In36, O120 and O234; in charge +3 and +2, In36. The energies and levels of such a charge include that rearrangement. With the passivant: In charge +4 the atoms ended in different forms in HSE06 and r²SCAN, so part of their difference is one of structure. With the passivant: In HSE06's charge +4 the stack has rebonded well beyond the defect, and an atom over 5 Å away has moved by over 1 Å. Its energy and levels include that rearrangement. With the passivant: In HSE06 the far atoms' potential fits the model of charge +4 poorly, so its correction is less sure.", "HSE06": 7.6, "HISS": 7.78, "r²SCAN": 6.97}, {"member": "at a depth of 5.7 Å (O130, which was bonded to two Si)", "note": "At mid-gap HSE06 has the charge +2 when bare, and +4 with the passivant. In HSE06's charge +4 the passivant has left the vacancy's neighbours, and bonds only to O205 and O203. That charge's energies and levels are those of the open vacancy with the passivant beside it. In HSE06's charge +2 the passivant has left the vacancy's neighbours, and bonds only to O118 and O216. That charge's energies and levels are those of the open vacancy with the passivant beside it. With the passivant: In HSE06 these atoms have left their sites in the clean stack, by up to 1.7 Å: in charge +4, O91 and O203. The energies and levels of such a charge include that rearrangement.", "HSE06": 4.9, "HISS": 5.08, "r²SCAN": 5.47}], "agreement": {"margin": 0.05, "all methods": {"on_each_member's_sign": {"agree": 4, "disagree": 0}, "on_each_pair's_order": {"agree": 5, "disagree": 1}}, "HISS against HSE06": {"on_each_member's_sign": {"agree": 4, "disagree": 0}, "on_each_pair's_order": {"agree": 6, "disagree": 0}, "mean_difference": 0.14, "mean_absolute_difference_as_percent_of_the_mean_size": 2.1, "mean_absolute_difference_in_changes_between_members_as_percent_of_their_mean_size": 4.0}, "r²SCAN against HSE06": {"on_each_member's_sign": {"agree": 4, "disagree": 0}, "on_each_pair's_order": {"agree": 5, "disagree": 1}, "mean_difference": -0.0875, "mean_absolute_difference_as_percent_of_the_mean_size": 6.2, "mean_absolute_difference_in_changes_between_members_as_percent_of_their_mean_size": 47.6}}}, {"quantity": "the energy that passivation takes up, in eV, with atoms exchanged with their elements and the Fermi level at mid-gap in amorphous InGaZnO₄", "methods_and_checks": ["Plane-wave PAW DFT, with waves that fade out about a cutoff of 510 eV and end at 561, the one k-point (¼, ¼, ¼) and 0.01 eV of Gaussian smearing. The meta-GGA r²SCAN and the screened hybrid HSE06 each relaxed all the atoms, at a fixed lattice. The learned potential PET-MAD proposed the forms. Each defect is in its lowest held charge, and a group such as OH is whole unless a note says otherwise. A layer's band edges are calculated apart, in the same functional on a k-mesh, and lined up by the potential at its inner atoms. They are the bulk material's, and lack a thin layer's confinement, though a monolayer's are those of the lone sheet. A crystal's have r²SCAN's shift from spin–orbit coupling, which nothing else has, and a glass's lie in the tails of its bands. Against 10 measured activation energies of H₂'s reaction with dangling bonds and of the H's loss, with zero-point terms, HSE06 was 0.35 eV off on average (16% of their size). That missed our marks, but beat predicting no change between like cases. The others' mean misses were: HISS 0.36 eV (17%), r²SCAN 0.39 eV (18%). At the Si and Ge of a channel, its barriers counted from H₂ in the gas were on average 0.33 eV too low (21%), and its energies to free an H atom 0.48 eV too high (18%). Some of the measured barriers count from H₂ dissolved in the oxide, which could move that first error by 0.1 eV (6%) either way. Those are all in Si, SiGe, SiC or SiO₂, and no other material's, passivant's or step's energy was checked. r²SCAN's anharmonic X–H stretches were on average 2.6% from 12 measured ones, some of them on free surfaces. That failed our check, as it did no better between like cases than predicting no change. Against 10 measured levels of dangling bonds at Si and SiC under SiO₂, HSE06 was 0.58 eV off on average (28% of the gap). That failed our check, as it did no better between like cases than predicting no change. On Si its +1/0 levels were on average 0.31 eV too low (28%), and its 0/−1 levels 0.13 eV too high (12%). On SiC those of a C adatom over a second-layer C, which may not be the measured centre, were 2.01 eV too high (62%). Against 46 measured levels of main-group defects in bulk crystals, placed in the middle of such stacks' channels, HSE06 gave a value for 43, and was 0.13 eV off on average (7% of the gap). That missed our marks, but beat predicting no change between like cases. Against 24 measured levels of transition metals placed likewise, HSE06 was 0.18 eV off on average (13% of the gap). That passed our check. Against 9 measured levels in insulators, which are less surely assigned, HSE06 gave a value for 7, and was 0.54 eV off on average (8% of the insulator's calculated gap), mostly too low. That missed our marks, but beat predicting no change between like cases. Against 36 measured valence offsets at insulators, HSE06 was 0.73 eV off on average (36% of their size), mostly too low. That missed our marks, but beat predicting no change between like cases. HSE06's isotropic hyperfine couplings were a median of 22% from 9 measured ones. That missed our marks, but beat predicting no change between like cases. For amorphous SiO₂ on amorphous InGaZnO₄ (model 2), the HSE06 barrier for holes from amorphous InGaZnO₄ into amorphous SiO₂, as a mean over its interfaces, is 0.48 eV (30%) under one laboratory's measurement."], "members": [{"member": "at a depth of -0.5 Å (O186, which was bonded to one In, one Si and one Zn)", "note": "At mid-gap HSE06 has the charge +2 when bare, and +4 with the passivant. Bare: In HSE06's charge +2, +1 and 0 the atoms that have moved or rebonded reach nearly or right across the cell, so that form may need its own periodic images. In HSE06's charge +4 the passivant has left the vacancy's neighbours, and bonds only to O120 and O233. That charge's energies and levels are those of the open vacancy with the passivant beside it. Bare: In HSE06 these atoms have left their sites in the clean stack, by up to 2.2 Å: in charge +2, Si157; in charge +1 and 0, Zn44 and Si157; in charge −1 and −2, Zn44 and O120. The energies and levels of such a charge include that rearrangement. Bare: In HSE06's charge +2, +1, 0, −1 and −2 the stack has rebonded well beyond the defect, and an atom over 5 Å away has moved by over 1 Å. Its energy and levels include that rearrangement. With the passivant: In HSE06 these atoms have left their sites in the clean stack, by up to 2.3 Å: in charge +4, In36 and Si157; in charge +2, In36, O120 and O233. The energies and levels of such a charge include that rearrangement. With the passivant: In charge 0 the atoms ended in different forms in HSE06 and r²SCAN, so part of their difference is one of structure. With the passivant: In HSE06's charge +4 the stack has rebonded well beyond the defect, and an atom over 5 Å away has moved by over 1 Å. Its energy and levels include that rearrangement. With the passivant: In HSE06 the far atoms' potential fits the model of charge +4 poorly, so its correction is less sure.", "HSE06": -2.22, "HISS": -2.34, "r²SCAN": -1.72}, {"member": "at a depth of 0.4 Å (O241, which was bonded to two In and one Si)", "note": "At mid-gap HSE06 has the charge +2 when bare, and +2 with the passivant. In HSE06's charge +4 the passivant has left the vacancy's neighbours, and bonds only to O76 and O126. That charge's energies and levels are those of the open vacancy with the passivant beside it. Bare: In HSE06 these atoms have left their sites in the clean stack, by up to 2.8 Å: in charge +2, +1 and 0, In28. The energies and levels of such a charge include that rearrangement. Bare: In HSE06's charge +2 the stack has rebonded well beyond the defect, and an atom over 5 Å away has moved by over 1 Å. Its energy and levels include that rearrangement. With the passivant: In r²SCAN charge +4 lies 2.83 eV lower, by its relaxation alone, once the defect has moved to a site nearby, which isn't counted here. With the passivant: In HSE06 these atoms have left their sites in the clean stack, by up to 2.8 Å: in charge +4, In28 and O90; in charge +2, In28. The energies and levels of such a charge include that rearrangement. With the passivant: In HSE06's charge +4 the stack has rebonded well beyond the defect, and an atom over 5 Å away has moved by over 1 Å. Its energy and levels include that rearrangement. With the passivant: In HSE06 the far atoms' potential fits the model of charge +4 poorly, so its correction is less sure.", "HISS": -2.68, "r²SCAN": -2.51}, {"member": "at a depth of 1.7 Å (O204, which was bonded to two Si)", "note": "At mid-gap HSE06 has the charge +2 when bare, and +4 with the passivant. In HSE06's charge +4 the passivant has left the vacancy's neighbours, and bonds only to O233 and O76. That charge's energies and levels are those of the open vacancy with the passivant beside it. In HSE06's charge +3 the passivant has left the vacancy's neighbours, and bonds only to O134 and O233. That charge's energies and levels are those of the open vacancy with the passivant beside it. In HSE06's charge +2 the passivant has left the vacancy's neighbours, and bonds only to O134 and O233. That charge's energies and levels are those of the open vacancy with the passivant beside it. Bare: In r²SCAN charge +1 lies 0.48 eV lower, by its relaxation alone, once the defect has moved to a site nearby, which isn't counted here. Bare: In HSE06 charge +2 lies 0.30 eV lower, by its relaxation alone, once the defect has moved to a site nearby, which isn't counted here. Bare: In HSE06 these atoms have left their sites in the clean stack, by up to 2.2 Å: in charge +2, In36, O120 and O234; in charge +1, O234. The energies and levels of such a charge include that rearrangement. Bare: In charge +2 the atoms ended in different forms in HSE06 and r²SCAN, so part of their difference is one of structure. Bare: In HSE06's charge +2 and +1 the stack has rebonded well beyond the defect, and an atom over 5 Å away has moved by over 1 Å. Its energy and levels include that rearrangement. With the passivant: In HSE06 these atoms have left their sites in the clean stack, by up to 2.2 Å: in charge +4, In36, O120 and O234; in charge +3 and +2, In36. The energies and levels of such a charge include that rearrangement. With the passivant: In charge +4 the atoms ended in different forms in HSE06 and r²SCAN, so part of their difference is one of structure. With the passivant: In HSE06's charge +4 the stack has rebonded well beyond the defect, and an atom over 5 Å away has moved by over 1 Å. Its energy and levels include that rearrangement. With the passivant: In HSE06 the far atoms' potential fits the model of charge +4 poorly, so its correction is less sure.", "HSE06": -3.07, "HISS": -3.26, "r²SCAN": -2.3}, {"member": "at a depth of 5.7 Å (O130, which was bonded to two Si)", "note": "At mid-gap HSE06 has the charge +2 when bare, and +4 with the passivant. In HSE06's charge +4 the passivant has left the vacancy's neighbours, and bonds only to O205 and O203. That charge's energies and levels are those of the open vacancy with the passivant beside it. In HSE06's charge +2 the passivant has left the vacancy's neighbours, and bonds only to O118 and O216. That charge's energies and levels are those of the open vacancy with the passivant beside it. With the passivant: In HSE06 these atoms have left their sites in the clean stack, by up to 1.7 Å: in charge +4, O91 and O203. The energies and levels of such a charge include that rearrangement.", "HSE06": -0.37, "HISS": -0.56, "r²SCAN": -0.8}]}, {"quantity": "the level +4/+2 with the passivant, in eV over the valence edge of amorphous InGaZnO₄", "methods_and_checks": ["Plane-wave PAW DFT, with waves that fade out about a cutoff of 510 eV and end at 561, the one k-point (¼, ¼, ¼) and 0.01 eV of Gaussian smearing. The meta-GGA r²SCAN and the screened hybrid HSE06 each relaxed all the atoms, at a fixed lattice. The learned potential PET-MAD proposed the forms. Each defect is in its lowest held charge, and a group such as OH is whole unless a note says otherwise. A layer's band edges are calculated apart, in the same functional on a k-mesh, and lined up by the potential at its inner atoms. They are the bulk material's, and lack a thin layer's confinement, though a monolayer's are those of the lone sheet. A crystal's have r²SCAN's shift from spin–orbit coupling, which nothing else has, and a glass's lie in the tails of its bands. Against 10 measured activation energies of H₂'s reaction with dangling bonds and of the H's loss, with zero-point terms, HSE06 was 0.35 eV off on average (16% of their size). That missed our marks, but beat predicting no change between like cases. The others' mean misses were: HISS 0.36 eV (17%), r²SCAN 0.39 eV (18%). At the Si and Ge of a channel, its barriers counted from H₂ in the gas were on average 0.33 eV too low (21%), and its energies to free an H atom 0.48 eV too high (18%). Some of the measured barriers count from H₂ dissolved in the oxide, which could move that first error by 0.1 eV (6%) either way. Those are all in Si, SiGe, SiC or SiO₂, and no other material's, passivant's or step's energy was checked. r²SCAN's anharmonic X–H stretches were on average 2.6% from 12 measured ones, some of them on free surfaces. That failed our check, as it did no better between like cases than predicting no change. Against 10 measured levels of dangling bonds at Si and SiC under SiO₂, HSE06 was 0.58 eV off on average (28% of the gap). That failed our check, as it did no better between like cases than predicting no change. On Si its +1/0 levels were on average 0.31 eV too low (28%), and its 0/−1 levels 0.13 eV too high (12%). On SiC those of a C adatom over a second-layer C, which may not be the measured centre, were 2.01 eV too high (62%). Against 46 measured levels of main-group defects in bulk crystals, placed in the middle of such stacks' channels, HSE06 gave a value for 43, and was 0.13 eV off on average (7% of the gap). That missed our marks, but beat predicting no change between like cases. Against 24 measured levels of transition metals placed likewise, HSE06 was 0.18 eV off on average (13% of the gap). That passed our check. Against 9 measured levels in insulators, which are less surely assigned, HSE06 gave a value for 7, and was 0.54 eV off on average (8% of the insulator's calculated gap), mostly too low. That missed our marks, but beat predicting no change between like cases. Against 36 measured valence offsets at insulators, HSE06 was 0.73 eV off on average (36% of their size), mostly too low. That missed our marks, but beat predicting no change between like cases. HSE06's isotropic hyperfine couplings were a median of 22% from 9 measured ones. That missed our marks, but beat predicting no change between like cases. For amorphous SiO₂ on amorphous InGaZnO₄ (model 2), the HSE06 barrier for holes from amorphous InGaZnO₄ into amorphous SiO₂, as a mean over its interfaces, is 0.48 eV (30%) under one laboratory's measurement."], "members": [{"member": "at a depth of -0.5 Å (O186, which was bonded to one In, one Si and one Zn)", "note": "In HSE06's charge +4 the passivant has left the vacancy's neighbours, and bonds only to O120 and O233. That charge's energies and levels are those of the open vacancy with the passivant beside it. Bare: In HSE06 these atoms have left their sites in the clean stack, by up to 2.2 Å: in charge +2, Si157; in charge +1 and 0, Zn44 and Si157; in charge −1 and −2, Zn44 and O120. The energies and levels of such a charge include that rearrangement. Bare: In HSE06's charge +2, +1, 0, −1 and −2 the stack has rebonded well beyond the defect, and an atom over 5 Å away has moved by over 1 Å. Its energy and levels include that rearrangement. With the passivant: In HSE06 these atoms have left their sites in the clean stack, by up to 2.3 Å: in charge +4, In36 and Si157; in charge +2, In36, O120 and O233. The energies and levels of such a charge include that rearrangement. With the passivant: In charge 0 the atoms ended in different forms in HSE06 and r²SCAN, so part of their difference is one of structure. With the passivant: In HSE06's charge +4 the stack has rebonded well beyond the defect, and an atom over 5 Å away has moved by over 1 Å. Its energy and levels include that rearrangement. With the passivant: In HSE06 the far atoms' potential fits the model of charge +4 poorly, so its correction is less sure.", "HSE06": 1.78, "HISS": 2.37, "TASK": 0.66, "r²SCAN": 0.88}, {"member": "at a depth of 0.4 Å (O241, which was bonded to two In and one Si)", "note": "In HSE06's charge +4 the passivant has left the vacancy's neighbours, and bonds only to O76 and O126. That charge's energies and levels are those of the open vacancy with the passivant beside it. Bare: In HSE06 these atoms have left their sites in the clean stack, by up to 2.8 Å: in charge +2, +1 and 0, In28. The energies and levels of such a charge include that rearrangement. Bare: In HSE06's charge +2 the stack has rebonded well beyond the defect, and an atom over 5 Å away has moved by over 1 Å. Its energy and levels include that rearrangement. With the passivant: In r²SCAN charge +4 lies 2.83 eV lower, by its relaxation alone, once the defect has moved to a site nearby, which isn't counted here. With the passivant: In HSE06 these atoms have left their sites in the clean stack, by up to 2.8 Å: in charge +4, In28 and O90; in charge +2, In28. The energies and levels of such a charge include that rearrangement. With the passivant: In HSE06's charge +4 the stack has rebonded well beyond the defect, and an atom over 5 Å away has moved by over 1 Å. Its energy and levels include that rearrangement. With the passivant: In HSE06 the far atoms' potential fits the model of charge +4 poorly, so its correction is less sure.", "HSE06": 1.17, "HISS": 1.78, "TASK": 0.09, "r²SCAN": 0.15}, {"member": "at a depth of 1.7 Å (O204, which was bonded to two Si)", "note": "In HSE06's charge +4 the passivant has left the vacancy's neighbours, and bonds only to O233 and O76. That charge's energies and levels are those of the open vacancy with the passivant beside it. In HSE06's charge +3 the passivant has left the vacancy's neighbours, and bonds only to O134 and O233. That charge's energies and levels are those of the open vacancy with the passivant beside it. In HSE06's charge +2 the passivant has left the vacancy's neighbours, and bonds only to O134 and O233. That charge's energies and levels are those of the open vacancy with the passivant beside it. Bare: In r²SCAN charge +1 lies 0.48 eV lower, by its relaxation alone, once the defect has moved to a site nearby, which isn't counted here. Bare: In HSE06 charge +2 lies 0.30 eV lower, by its relaxation alone, once the defect has moved to a site nearby, which isn't counted here. Bare: In HSE06 these atoms have left their sites in the clean stack, by up to 2.2 Å: in charge +2, In36, O120 and O234; in charge +1, O234. The energies and levels of such a charge include that rearrangement. Bare: In charge +2 the atoms ended in different forms in HSE06 and r²SCAN, so part of their difference is one of structure. Bare: In HSE06's charge +2 and +1 the stack has rebonded well beyond the defect, and an atom over 5 Å away has moved by over 1 Å. Its energy and levels include that rearrangement. With the passivant: In HSE06 these atoms have left their sites in the clean stack, by up to 2.2 Å: in charge +4, In36, O120 and O234; in charge +3 and +2, In36. The energies and levels of such a charge include that rearrangement. With the passivant: In charge +4 the atoms ended in different forms in HSE06 and r²SCAN, so part of their difference is one of structure. With the passivant: In HSE06's charge +4 the stack has rebonded well beyond the defect, and an atom over 5 Å away has moved by over 1 Å. Its energy and levels include that rearrangement. With the passivant: In HSE06 the far atoms' potential fits the model of charge +4 poorly, so its correction is less sure.", "HSE06": 2.03, "HISS": 2.59, "TASK": 1.35, "r²SCAN": 1.27}, {"member": "at a depth of 5.7 Å (O130, which was bonded to two Si)", "note": "In HSE06 these two charges are never the lowest together. In HSE06's charge +4 the passivant has left the vacancy's neighbours, and bonds only to O205 and O203. That charge's energies and levels are those of the open vacancy with the passivant beside it. In HSE06's charge +2 the passivant has left the vacancy's neighbours, and bonds only to O118 and O216. That charge's energies and levels are those of the open vacancy with the passivant beside it. With the passivant: In HSE06 these atoms have left their sites in the clean stack, by up to 1.7 Å: in charge +4, O91 and O203. The energies and levels of such a charge include that rearrangement.", "HSE06": 1.7, "HISS": 2.24, "TASK": 1.17, "r²SCAN": 0.89}], "agreement": {"margin": 0.05, "HISS against HSE06": {"on_each_member's_sign": {"agree": 4, "disagree": 0}, "on_each_pair's_order": {"agree": 6, "disagree": 0}, "mean_difference": 0.575, "mean_absolute_difference_as_percent_of_the_mean_size": 34.4, "mean_absolute_difference_in_changes_between_members_as_percent_of_their_mean_size": 9.0}, "TASK against HSE06": {"on_each_member's_sign": {"agree": 4, "disagree": 0}, "on_each_pair's_order": {"agree": 5, "disagree": 1}, "mean_difference": -0.852, "mean_absolute_difference_as_percent_of_the_mean_size": 51.0, "mean_absolute_difference_in_changes_between_members_as_percent_of_their_mean_size": 81.6}, "r²SCAN against HSE06": {"on_each_member's_sign": {"agree": 4, "disagree": 0}, "on_each_pair's_order": {"agree": 5, "disagree": 0, "too_close_to_tell": 1}, "mean_difference": -0.872, "mean_absolute_difference_as_percent_of_the_mean_size": 52.2, "mean_absolute_difference_in_changes_between_members_as_percent_of_their_mean_size": 32.7}}}, {"quantity": "the level +2/0 with the passivant, in eV over the valence edge of amorphous InGaZnO₄", "methods_and_checks": ["Plane-wave PAW DFT, with waves that fade out about a cutoff of 510 eV and end at 561, the one k-point (¼, ¼, ¼) and 0.01 eV of Gaussian smearing. The meta-GGA r²SCAN and the screened hybrid HSE06 each relaxed all the atoms, at a fixed lattice. The learned potential PET-MAD proposed the forms. Each defect is in its lowest held charge, and a group such as OH is whole unless a note says otherwise. A layer's band edges are calculated apart, in the same functional on a k-mesh, and lined up by the potential at its inner atoms. They are the bulk material's, and lack a thin layer's confinement, though a monolayer's are those of the lone sheet. A crystal's have r²SCAN's shift from spin–orbit coupling, which nothing else has, and a glass's lie in the tails of its bands. Against 10 measured activation energies of H₂'s reaction with dangling bonds and of the H's loss, with zero-point terms, HSE06 was 0.35 eV off on average (16% of their size). That missed our marks, but beat predicting no change between like cases. The others' mean misses were: HISS 0.36 eV (17%), r²SCAN 0.39 eV (18%). At the Si and Ge of a channel, its barriers counted from H₂ in the gas were on average 0.33 eV too low (21%), and its energies to free an H atom 0.48 eV too high (18%). Some of the measured barriers count from H₂ dissolved in the oxide, which could move that first error by 0.1 eV (6%) either way. Those are all in Si, SiGe, SiC or SiO₂, and no other material's, passivant's or step's energy was checked. r²SCAN's anharmonic X–H stretches were on average 2.6% from 12 measured ones, some of them on free surfaces. That failed our check, as it did no better between like cases than predicting no change. Against 10 measured levels of dangling bonds at Si and SiC under SiO₂, HSE06 was 0.58 eV off on average (28% of the gap). That failed our check, as it did no better between like cases than predicting no change. On Si its +1/0 levels were on average 0.31 eV too low (28%), and its 0/−1 levels 0.13 eV too high (12%). On SiC those of a C adatom over a second-layer C, which may not be the measured centre, were 2.01 eV too high (62%). Against 46 measured levels of main-group defects in bulk crystals, placed in the middle of such stacks' channels, HSE06 gave a value for 43, and was 0.13 eV off on average (7% of the gap). That missed our marks, but beat predicting no change between like cases. Against 24 measured levels of transition metals placed likewise, HSE06 was 0.18 eV off on average (13% of the gap). That passed our check. Against 9 measured levels in insulators, which are less surely assigned, HSE06 gave a value for 7, and was 0.54 eV off on average (8% of the insulator's calculated gap), mostly too low. That missed our marks, but beat predicting no change between like cases. Against 36 measured valence offsets at insulators, HSE06 was 0.73 eV off on average (36% of their size), mostly too low. That missed our marks, but beat predicting no change between like cases. HSE06's isotropic hyperfine couplings were a median of 22% from 9 measured ones. That missed our marks, but beat predicting no change between like cases. For amorphous SiO₂ on amorphous InGaZnO₄ (model 2), the HSE06 barrier for holes from amorphous InGaZnO₄ into amorphous SiO₂, as a mean over its interfaces, is 0.48 eV (30%) under one laboratory's measurement."], "members": [{"member": "at a depth of -0.5 Å (O186, which was bonded to one In, one Si and one Zn)", "note": "In HSE06's charge +4 the passivant has left the vacancy's neighbours, and bonds only to O120 and O233. That charge's energies and levels are those of the open vacancy with the passivant beside it. Bare: In HSE06 these atoms have left their sites in the clean stack, by up to 2.2 Å: in charge +2, Si157; in charge +1 and 0, Zn44 and Si157; in charge −1 and −2, Zn44 and O120. The energies and levels of such a charge include that rearrangement. Bare: In HSE06's charge +2, +1, 0, −1 and −2 the stack has rebonded well beyond the defect, and an atom over 5 Å away has moved by over 1 Å. Its energy and levels include that rearrangement. With the passivant: In HSE06 these atoms have left their sites in the clean stack, by up to 2.3 Å: in charge +4, In36 and Si157; in charge +2, In36, O120 and O233. The energies and levels of such a charge include that rearrangement. With the passivant: In charge 0 the atoms ended in different forms in HSE06 and r²SCAN, so part of their difference is one of structure. With the passivant: In HSE06's charge +4 the stack has rebonded well beyond the defect, and an atom over 5 Å away has moved by over 1 Å. Its energy and levels include that rearrangement. With the passivant: In HSE06 the far atoms' potential fits the model of charge +4 poorly, so its correction is less sure.", "HSE06": 2.97, "HISS": 3.48, "TASK": 2.1, "r²SCAN": 2.08}, {"member": "at a depth of 0.4 Å (O241, which was bonded to two In and one Si)", "note": "In HSE06's charge +4 the passivant has left the vacancy's neighbours, and bonds only to O76 and O126. That charge's energies and levels are those of the open vacancy with the passivant beside it. Bare: In HSE06 these atoms have left their sites in the clean stack, by up to 2.8 Å: in charge +2, +1 and 0, In28. The energies and levels of such a charge include that rearrangement. Bare: In HSE06's charge +2 the stack has rebonded well beyond the defect, and an atom over 5 Å away has moved by over 1 Å. Its energy and levels include that rearrangement. With the passivant: In r²SCAN charge +4 lies 2.83 eV lower, by its relaxation alone, once the defect has moved to a site nearby, which isn't counted here. With the passivant: In HSE06 these atoms have left their sites in the clean stack, by up to 2.8 Å: in charge +4, In28 and O90; in charge +2, In28. The energies and levels of such a charge include that rearrangement. With the passivant: In HSE06's charge +4 the stack has rebonded well beyond the defect, and an atom over 5 Å away has moved by over 1 Å. Its energy and levels include that rearrangement. With the passivant: In HSE06 the far atoms' potential fits the model of charge +4 poorly, so its correction is less sure.", "HSE06": 2.89, "HISS": 3.43, "TASK": 1.91, "r²SCAN": 2.06}, {"member": "at a depth of 1.7 Å (O204, which was bonded to two Si)", "note": "In HSE06's charge +4 the passivant has left the vacancy's neighbours, and bonds only to O233 and O76. That charge's energies and levels are those of the open vacancy with the passivant beside it. In HSE06's charge +3 the passivant has left the vacancy's neighbours, and bonds only to O134 and O233. That charge's energies and levels are those of the open vacancy with the passivant beside it. In HSE06's charge +2 the passivant has left the vacancy's neighbours, and bonds only to O134 and O233. That charge's energies and levels are those of the open vacancy with the passivant beside it. Bare: In r²SCAN charge +1 lies 0.48 eV lower, by its relaxation alone, once the defect has moved to a site nearby, which isn't counted here. Bare: In HSE06 charge +2 lies 0.30 eV lower, by its relaxation alone, once the defect has moved to a site nearby, which isn't counted here. Bare: In HSE06 these atoms have left their sites in the clean stack, by up to 2.2 Å: in charge +2, In36, O120 and O234; in charge +1, O234. The energies and levels of such a charge include that rearrangement. Bare: In charge +2 the atoms ended in different forms in HSE06 and r²SCAN, so part of their difference is one of structure. Bare: In HSE06's charge +2 and +1 the stack has rebonded well beyond the defect, and an atom over 5 Å away has moved by over 1 Å. Its energy and levels include that rearrangement. With the passivant: In HSE06 these atoms have left their sites in the clean stack, by up to 2.2 Å: in charge +4, In36, O120 and O234; in charge +3 and +2, In36. The energies and levels of such a charge include that rearrangement. With the passivant: In charge +4 the atoms ended in different forms in HSE06 and r²SCAN, so part of their difference is one of structure. With the passivant: In HSE06's charge +4 the stack has rebonded well beyond the defect, and an atom over 5 Å away has moved by over 1 Å. Its energy and levels include that rearrangement. With the passivant: In HSE06 the far atoms' potential fits the model of charge +4 poorly, so its correction is less sure.", "HSE06": 2.06, "HISS": 2.44, "TASK": 1.04, "r²SCAN": 1.11}, {"member": "at a depth of 5.7 Å (O130, which was bonded to two Si)", "note": "In HSE06 these two charges are never the lowest together. In HSE06's charge +4 the passivant has left the vacancy's neighbours, and bonds only to O205 and O203. That charge's energies and levels are those of the open vacancy with the passivant beside it. In HSE06's charge +2 the passivant has left the vacancy's neighbours, and bonds only to O118 and O216. That charge's energies and levels are those of the open vacancy with the passivant beside it. With the passivant: In HSE06 these atoms have left their sites in the clean stack, by up to 1.7 Å: in charge +4, O91 and O203. The energies and levels of such a charge include that rearrangement.", "HSE06": 1.04, "HISS": 1.48, "TASK": -0.26, "r²SCAN": 0.11}], "agreement": {"margin": 0.05, "HISS against HSE06": {"on_each_member's_sign": {"agree": 4, "disagree": 0}, "on_each_pair's_order": {"agree": 5, "disagree": 0, "too_close_to_tell": 1}, "mean_difference": 0.467, "mean_absolute_difference_as_percent_of_the_mean_size": 20.9, "mean_absolute_difference_in_changes_between_members_as_percent_of_their_mean_size": 8.3}, "TASK against HSE06": {"on_each_member's_sign": {"agree": 3, "disagree": 1}, "on_each_pair's_order": {"agree": 6, "disagree": 0}, "mean_difference": -1.04, "mean_absolute_difference_as_percent_of_the_mean_size": 46.5, "mean_absolute_difference_in_changes_between_members_as_percent_of_their_mean_size": 20.1}, "r²SCAN against HSE06": {"on_each_member's_sign": {"agree": 4, "disagree": 0}, "on_each_pair's_order": {"agree": 5, "disagree": 0, "too_close_to_tell": 1}, "mean_difference": -0.9, "mean_absolute_difference_as_percent_of_the_mean_size": 40.2, "mean_absolute_difference_in_changes_between_members_as_percent_of_their_mean_size": 6.0}}}, {"quantity": "the level +4/0 with the passivant, in eV over the valence edge of amorphous InGaZnO₄", "methods_and_checks": ["Plane-wave PAW DFT, with waves that fade out about a cutoff of 510 eV and end at 561, the one k-point (¼, ¼, ¼) and 0.01 eV of Gaussian smearing. The meta-GGA r²SCAN and the screened hybrid HSE06 each relaxed all the atoms, at a fixed lattice. The learned potential PET-MAD proposed the forms. Each defect is in its lowest held charge, and a group such as OH is whole unless a note says otherwise. A layer's band edges are calculated apart, in the same functional on a k-mesh, and lined up by the potential at its inner atoms. They are the bulk material's, and lack a thin layer's confinement, though a monolayer's are those of the lone sheet. A crystal's have r²SCAN's shift from spin–orbit coupling, which nothing else has, and a glass's lie in the tails of its bands. Against 10 measured activation energies of H₂'s reaction with dangling bonds and of the H's loss, with zero-point terms, HSE06 was 0.35 eV off on average (16% of their size). That missed our marks, but beat predicting no change between like cases. The others' mean misses were: HISS 0.36 eV (17%), r²SCAN 0.39 eV (18%). At the Si and Ge of a channel, its barriers counted from H₂ in the gas were on average 0.33 eV too low (21%), and its energies to free an H atom 0.48 eV too high (18%). Some of the measured barriers count from H₂ dissolved in the oxide, which could move that first error by 0.1 eV (6%) either way. Those are all in Si, SiGe, SiC or SiO₂, and no other material's, passivant's or step's energy was checked. r²SCAN's anharmonic X–H stretches were on average 2.6% from 12 measured ones, some of them on free surfaces. That failed our check, as it did no better between like cases than predicting no change. Against 10 measured levels of dangling bonds at Si and SiC under SiO₂, HSE06 was 0.58 eV off on average (28% of the gap). That failed our check, as it did no better between like cases than predicting no change. On Si its +1/0 levels were on average 0.31 eV too low (28%), and its 0/−1 levels 0.13 eV too high (12%). On SiC those of a C adatom over a second-layer C, which may not be the measured centre, were 2.01 eV too high (62%). Against 46 measured levels of main-group defects in bulk crystals, placed in the middle of such stacks' channels, HSE06 gave a value for 43, and was 0.13 eV off on average (7% of the gap). That missed our marks, but beat predicting no change between like cases. Against 24 measured levels of transition metals placed likewise, HSE06 was 0.18 eV off on average (13% of the gap). That passed our check. Against 9 measured levels in insulators, which are less surely assigned, HSE06 gave a value for 7, and was 0.54 eV off on average (8% of the insulator's calculated gap), mostly too low. That missed our marks, but beat predicting no change between like cases. Against 36 measured valence offsets at insulators, HSE06 was 0.73 eV off on average (36% of their size), mostly too low. That missed our marks, but beat predicting no change between like cases. HSE06's isotropic hyperfine couplings were a median of 22% from 9 measured ones. That missed our marks, but beat predicting no change between like cases. For amorphous SiO₂ on amorphous InGaZnO₄ (model 2), the HSE06 barrier for holes from amorphous InGaZnO₄ into amorphous SiO₂, as a mean over its interfaces, is 0.48 eV (30%) under one laboratory's measurement."], "members": [{"member": "at a depth of 1.7 Å (O204, which was bonded to two Si)", "note": "In HSE06's charge +4 the passivant has left the vacancy's neighbours, and bonds only to O233 and O76. That charge's energies and levels are those of the open vacancy with the passivant beside it. In HSE06's charge +3 the passivant has left the vacancy's neighbours, and bonds only to O134 and O233. That charge's energies and levels are those of the open vacancy with the passivant beside it. In HSE06's charge +2 the passivant has left the vacancy's neighbours, and bonds only to O134 and O233. That charge's energies and levels are those of the open vacancy with the passivant beside it. Bare: In r²SCAN charge +1 lies 0.48 eV lower, by its relaxation alone, once the defect has moved to a site nearby, which isn't counted here. Bare: In HSE06 charge +2 lies 0.30 eV lower, by its relaxation alone, once the defect has moved to a site nearby, which isn't counted here. Bare: In HSE06 these atoms have left their sites in the clean stack, by up to 2.2 Å: in charge +2, In36, O120 and O234; in charge +1, O234. The energies and levels of such a charge include that rearrangement. Bare: In charge +2 the atoms ended in different forms in HSE06 and r²SCAN, so part of their difference is one of structure. Bare: In HSE06's charge +2 and +1 the stack has rebonded well beyond the defect, and an atom over 5 Å away has moved by over 1 Å. Its energy and levels include that rearrangement. With the passivant: In HSE06 these atoms have left their sites in the clean stack, by up to 2.2 Å: in charge +4, In36, O120 and O234; in charge +3 and +2, In36. The energies and levels of such a charge include that rearrangement. With the passivant: In charge +4 the atoms ended in different forms in HSE06 and r²SCAN, so part of their difference is one of structure. With the passivant: In HSE06's charge +4 the stack has rebonded well beyond the defect, and an atom over 5 Å away has moved by over 1 Å. Its energy and levels include that rearrangement. With the passivant: In HSE06 the far atoms' potential fits the model of charge +4 poorly, so its correction is less sure.", "HSE06": 2.04, "HISS": 2.52, "TASK": 1.2, "r²SCAN": 1.19}, {"member": "at a depth of 5.7 Å (O130, which was bonded to two Si)", "note": "In HSE06's charge +4 the passivant has left the vacancy's neighbours, and bonds only to O205 and O203. That charge's energies and levels are those of the open vacancy with the passivant beside it. In HSE06's charge +2 the passivant has left the vacancy's neighbours, and bonds only to O118 and O216. That charge's energies and levels are those of the open vacancy with the passivant beside it. With the passivant: In HSE06 these atoms have left their sites in the clean stack, by up to 1.7 Å: in charge +4, O91 and O203. The energies and levels of such a charge include that rearrangement.", "HSE06": 1.37, "HISS": 1.86, "TASK": 0.46, "r²SCAN": 0.5}], "agreement": {"margin": 0.05, "HISS against HSE06": {"on_each_member's_sign": {"agree": 2, "disagree": 0}, "on_each_pair's_order": {"agree": 1, "disagree": 0}, "mean_difference": 0.485, "mean_absolute_difference_as_percent_of_the_mean_size": 28.4, "mean_absolute_difference_in_changes_between_members_as_percent_of_their_mean_size": 1.5}, "TASK against HSE06": {"on_each_member's_sign": {"agree": 2, "disagree": 0}, "on_each_pair's_order": {"agree": 1, "disagree": 0}, "mean_difference": -0.875, "mean_absolute_difference_as_percent_of_the_mean_size": 51.3, "mean_absolute_difference_in_changes_between_members_as_percent_of_their_mean_size": 10.4}, "r²SCAN against HSE06": {"on_each_member's_sign": {"agree": 2, "disagree": 0}, "on_each_pair's_order": {"agree": 1, "disagree": 0}, "mean_difference": -0.86, "mean_absolute_difference_as_percent_of_the_mean_size": 50.4, "mean_absolute_difference_in_changes_between_members_as_percent_of_their_mean_size": 3.0}}}]}